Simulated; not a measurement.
{"formula": "Mg2AgIn3", "space_group": "Pmm2", "property": "electric field gradients and quadrupole couplings", "method": {"name": "r²SCAN", "program": "dft", "known_error": "In our tests on 74 crystals, 83 quadrupole couplings of various elements lay typically 10% from the measured ones, and within 25% four times in five, though small ones can be far off."}, "notes": ["The gradients are for atoms at rest. Vzz is the tensor's principal value of largest size. A coupling is the size of eQVzz/h, for the isotope's tabulated quadrupole moment Q (Stone, IAEA, INDC(NDS)-0833, 2021). A site's number counts its element's sites in the structure's order.", "Spin–orbit coupling is left out, which can move the gradients at and beside In. In our tests it moved some heavy elements' by next to nothing, and Bi's in Bi₂Se₃ by over half."], "caution": "Some of these results are doubtful; see the notes after them.", "values": {"sites": {"Mg1": {"Vzz_1e21_V_per_m2": 0.96, "asymmetry": 0.39, "isotope": "25Mg", "quadrupole_coupling_size_MHz": 4.62, "highest_NQR_line_MHz": 1.35}, "Mg2": {"Vzz_1e21_V_per_m2": 1.02, "asymmetry": 0.28, "isotope": "25Mg", "quadrupole_coupling_size_MHz": 4.93, "highest_NQR_line_MHz": 1.46}, "Ag": {"Vzz_1e21_V_per_m2": 3.96, "asymmetry": 0.85}, "In1": {"Vzz_1e21_V_per_m2": 3.32, "asymmetry": 0.63, "Vzz_axis": "along a (towards a neighbouring In)", "isotope": "115In", "quadrupole_coupling_size_MHz": 61.9, "highest_NQR_line_MHz": 9.99}, "In2": {"Vzz_1e21_V_per_m2": -5.49, "asymmetry": 0.74, "Vzz_axis": "along b", "isotope": "115In", "quadrupole_coupling_size_MHz": 103, "highest_NQR_line_MHz": 16.3}, "In3": {"Vzz_1e21_V_per_m2": 2.99, "asymmetry": 0.99, "isotope": "115In", "quadrupole_coupling_size_MHz": 55.9, "highest_NQR_line_MHz": 8.53}}}, "structure": {"cell": {"a": 3.112, "b": 4.54, "c": 9.68}, "sites": [["Mg", "1a", 0, 0, 0], ["Mg", "1b", 0, 0.5, 0.4438], ["Ag", "1c", 0.5, 0, 0.323], ["In", "1c", 0.5, 0, 0.6176], ["In", "1d", 0.5, 0.5, 0.1515], ["In", "1d", 0.5, 0.5, 0.8241]], "relaxed_in": "r²SCAN", "starting_structure": "a calculated one from the Alexandria database"}, "ground_state": {"method": "r²SCAN", "program": "dft", "energy_above_hull_meV_per_atom": 66, "magnetic_order": "none"}, "notes_on_the_results": {"notes": ["At In1, a coarser mesh of k-points changes the gradient by 7%.", "By Löwdin's projections, In1's p orbital along the axis of Vzz holds 0.72 electrons, and the two across it 0.86 each on average; In2's p orbital along the axis of Vzz holds 1.08 electrons, and the two across it 0.87 each on average; In3's p orbital along the axis of Vzz holds 0.71 electrons, and the two across it 0.78 each on average. These counts move charge from anions to cations, so they compare only between sites with like neighbours, and to about 0.03 electron. In our tests such counts followed large changes of a gradient, but not always those of about 10%.", "At Mg1, Mg2 and Ag, a coarser mesh of k-points may change the gradient by up to a quarter, or by 0.04 × 10²¹ V/m² where it is small.", "Where the asymmetry is near 1, Vzz's sign and axis say little."]}, "run_times": {"this_property": ["r²SCAN single point with electric field gradients (6 atoms, 2,808 k-points): 28 s on 16 vCPUs (AMD EPYC).", "r²SCAN single point with electric field gradients (6 atoms, 1,350 k-points): 50 s on 4 vCPUs (Intel Xeon).", "r²SCAN single point (6 atoms, 672 k-points): 43 s on 4 vCPUs (Intel Xeon).", "Together these used 14 vCPU-minutes."]}}